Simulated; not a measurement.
{"material": "Al on In₂AsP(110)", "family": "semiconductors under one contact", "design": {"semiconductor": "In2AsP", "face": "(110)", "contact": "Al"}, "name": "Al on In₂AsP(110)", "semiconductor": "In2AsP", "semiconductor_face": "(110)", "contact": "Al", "contact_structure": "fcc", "contact_space_group": "Fm-3m", "spin": "none, so any magnetic order is left out", "terminating_element": null, "segregated_element": null, "method": "Periodic cells of alternating semiconductor and contact, each with two interfaces and its own orientation of the contact, which takes the strain. The learned potential PET-MAD chose each cell's endings and arrangement. Our DFT code then relaxed all but the semiconductor's middle in r²SCAN (PAW, 480 eV). A barrier joins r²SCAN's Fermi level to the bulk's HSE06 band edges through the electrostatic potential in that middle, with spin–orbit coupling in the valence edge. It and the interface energy are means of the cell's two interfaces. The interface energy is against the bulk semiconductor and the strained contact, whose strain energy is the learned potential's, at the chemical potentials given, which are in the middle of any range that is left free, and against the pure element for any added atoms. That with no reservoir has each cell at the potentials that favour it least, of those that the two crystals allow with the difference between the two mixed elements held as given. A relaxation has settled once its forces are under 0.12 eV/Å and the next step promises under 0.03 eV, or once they are under 0.35 eV/Å and two steps have gained under 0.03 eV.", "check_against_measurements": {"summary": "The calculated electron barriers were compared with 84 published values, for cleanly laid metals and a few silicides on 16 semiconductors, and their difference between two semiconductors under one contact was 0.42 eV off (root mean square), or 0.38 eV without two partly finished cases. Diamond, SiC, GaN and ZnO were then set aside, as their barriers had been 0.6 to 1.2 eV off in separate checks of changing the contact, and on the other eleven it was 0.30 eV off, against 0.58 eV for predicting none, with barriers that were 0.16 eV too low on average, and nearly 0.4 eV on ZnS, ZnTe and CdTe. The difference between two contacts on one III–V crystal was worse than predicting none, and so was that between two nitrides or other such compounds on Si or Ge. On Ge, counting a later comparison, six of the seven contacts that were calculated under 0.35 eV measure 0.49 to 0.60. The ordered alloys, InAs, GaSb, AlSb, AlP, BP, BAs, BeTe, CdSe, the polar faces of CdS, compound contacts on any of these but Si and Ge, hole barriers, interface energies and the effect of changing the face are unchecked.", "properties": {"electron barrier": {"bar": "missed, with an error in a change of 0.42 eV, against a bar of 0.40 and 1.50 for predicting no change, once two partly finished cases are counted", "least_change_taken_as_resolved": "0.45 eV"}}, "failed": {"a barrier's change between two contacts on one III–V crystal": "an error in a change of 0.22 eV, against a bar of 0.40 and 0.17 for predicting no change", "a barrier's change between two nitrides or other such compounds on Si or Ge": "an error in a change of 0.36 eV, against a bar of 0.40 and 0.26 for predicting no change"}}, "notes": ["arsenic's chemical potential is against its layers as r²SCAN relaxed them, which lie much further apart than in grey arsenic", "every interface is clean and at 0 K; the search lets the outer 3 to 4 Å of each crystal mix, which for a reactive metal can take up most or all of the contact, as that may be only 11 Å thick", "the search is short and can miss the lowest arrangement, and the barriers have no image lowering or band bending", "the k-mesh is shifted to leave out the zone's centre, so states at a band's very edge aren't sampled; a negative barrier means that the Fermi level lies in the band, and its size is rough", "VASP supplied the band edges' small steps from the k-mesh to the true extrema, and the spin–orbit shift", "the two mixed elements' chemical potentials differ as the energies of formation of InAs and InP do, or as nearly as the contact allows", "In₂AsP is an ordered crystal, which stands for the alloy with equal parts"], "caution": "Some of these results are doubtful; see the notes after them.", "electron_barrier_eV": -0.11, "hole_barrier_eV": 0.86, "hse06_band_gap_eV": 0.75, "interface_energy_J_per_m2": null, "interface_energy_with_no_reservoir_J_per_m2": null, "values_are": "means over the cells", "cells_without_a_result": 0, "barrier_standard_error_eV": 0.07, "barrier_standard_error_is": "from the 0.14 eV by which such a contact's cells usually scatter", "chemical_potentials_against_the_elements_eV": {"In": -0.37, "As": -0.39, "P": -0.37, "Al": 0.0}, "cells": [{"contact_face": "(111)", "contact_strains_percent": [3.6, -2.8], "area_angstrom2": 76.5, "formula": "Al65As18In30P18", "electron_barrier_eV": -0.06, "hole_barrier_eV": 0.81, "interface_energy_J_per_m2": null, "rough_electron_barriers_at_the_semiconductors_upper_and_lower_faces_from_the_field_in_its_middle_eV": [-0.01, -0.12], "k_mesh": [4, 4, 1], "largest_force_eV_per_angstrom": 0.051, "relaxation_settled": true, "thickest_mixed_layer_angstrom": 0.4, "contact_atoms": 65, "contact_atoms_over_3.6_angstrom_from_the_semiconductors": 49, "structure_from_the_learned_potential": {"lattice_angstrom": [[4.248, 6.001, 0.0], [-8.496, 6.001, 0.0], [-3.224, 2.441, 38.536]], "species": ["Al", "Al", "Al", "Al", "Al", "Al", "Al", "Al", "Al", "Al", "Al", "Al", "Al", "Al", "Al", "Al", "Al", "Al", "Al", "Al", "Al", "P", "Al", "P", "P", "Al", "As", "As", "As", "In", "In", "In", "P", "In", "In", "In", "P", "P", "As", "As", "As", "In", "In", "In", "In", "P", "In", "P", "In", "P", "As", "As", "As", "In", "In", "In", "In", "P", "In", "P", "In", "P", "As", "As", "As", "In", "In", "In", "In", "P", "In", "P", "In", "P", "In", "In", "As", "In", "As", "As", "In", "P", "In", "P", "P", "In", "Al", "Al", "As", "As", "Al", "As", "Al", "Al", "Al", "Al", "Al", "Al", "Al", "Al", "Al", "Al", "Al", "Al", "Al", "Al", "Al", "Al", "Al", "Al", "Al", "Al", "Al", "Al", "Al", "Al", "Al", "Al", "Al", "Al", "Al", "Al", "Al", "Al", "Al", "Al", "Al", "Al", "Al", "Al", "Al"], "cartesian_positions_angstrom": [[-1.564, 3.419, -15.917], [-4.604, 10.486, -15.893], [-6.105, 5.042, -15.904], [1.165, 3.984, -15.908], [-3.453, 5.605, -15.88], [-5.422, 7.748, -15.823], [0.395, 1.211, -15.781], [-0.761, 6.179, -15.784], [-2.678, 8.301, -15.748], [0.002, 8.845, -15.741], [1.933, 6.694, -15.748], [-7.487, 5.427, -13.663], [-4.346, 8.939, -13.64], [-0.322, 4.532, -13.645], [-3.082, 4.099, -13.628], [-1.242, 1.964, -13.569], [2.422, 5.066, -13.538], [1.504, 2.397, -13.538], [-1.432, 9.33, -13.391], [-2.884, 6.738, -13.356], [-4.891, 5.572, -11.979], [-1.465, 7.607, -11.693], [0.318, 6.05, -11.584], [-6.634, 7.175, -11.491], [2.274, 7.373, -11.38], [4.086, 5.883, -11.322], [-4.266, 4.643, -9.714], [0.07, 4.581, -9.615], [-4.249, 10.316, -9.509], [-2.009, 8.917, -9.52], [-2.121, 3.129, -9.52], [-6.432, 8.857, -9.503], [-2.105, 1.553, -7.461], [-4.254, 6.048, -7.454], [4.211, 6.013, -7.442], [0.048, 6.061, -7.419], [-2.1, 7.469, -7.421], [-6.407, 7.444, -7.391], [-4.248, 4.501, -5.309], [-4.248, 10.502, -5.309], [0.0, 4.501, -5.309], [-2.124, 8.954, -5.309], [-6.372, 8.954, -5.309], [-2.124, 2.953, -5.309], [-4.248, 6.048, -3.186], [-2.124, 7.501, -3.186], [0.0, 0.047, -3.186], [-6.372, 7.501, -3.186], [0.0, 6.048, -3.186], [-2.124, 1.5, -3.186], [-4.248, 4.501, -1.062], [-4.248, 10.502, -1.062], [0.0, 4.501, -1.062], [-2.124, 8.954, -1.062], [-6.372, 8.954, -1.062], [-2.124, 2.953, -1.062], [-4.248, 6.048, 1.062], [-2.124, 7.501, 1.062], [0.0, 0.047, 1.062], [-6.372, 7.501, 1.062], [0.0, 6.048, 1.062], [-2.124, 1.5, 1.062], [-4.248, 4.501, 3.186], [-4.248, 10.502, 3.186], [0.0, 4.501, 3.186], [-2.124, 8.954, 3.186], [-6.372, 8.954, 3.186], [-2.124, 2.953, 3.186], [-4.248, 6.048, 5.309], [-2.124, 7.501, 5.309], [0.0, 0.047, 5.309], [-6.372, 7.501, 5.309], [0.0, 6.048, 5.309], [-2.124, 1.5, 5.309], [-2.107, 8.962, 7.41], [-2.132, 2.954, 7.418], [-4.25, 10.486, 7.434], [-6.39, 8.949, 7.436], [-4.242, 4.525, 7.443], [-0.01, 4.508, 7.461], [-4.242, 6.111, 9.549], [2.112, 7.489, 9.555], [4.219, 6.01, 9.571], [-2.095, 7.546, 9.582], [-6.409, 7.514, 9.611], [-0.0, 5.994, 9.64], [-2.132, 9.025, 11.439], [-2.146, 2.888, 11.458], [-4.208, 4.296, 11.475], [-4.319, 10.267, 11.591], [-6.369, 8.766, 11.647], [-0.01, 4.214, 11.682], [-3.712, 5.528, 13.535], [4.072, 5.772, 13.556], [1.915, 7.423, 13.598], [-0.287, 5.729, 13.627], [-6.113, 6.947, 13.662], [-2.218, 7.737, 13.634], [-2.84, 3.545, 15.488], [-3.991, 8.446, 15.653], [2.598, 4.703, 15.688], [-2.068, 6.188, 15.779], [-3.185, 11.205, 15.802], [-0.117, 4.136, 15.821], [-1.276, 9.015, 15.804], [-0.863, 1.454, 15.829], [-4.839, 5.729, 15.867], [0.636, 6.888, 15.877], [-6.706, 8.07, 15.948], [-2.442, 1.983, 18.105], [1.031, 5.239, 18.084], [0.24, 2.519, 18.188], [-4.355, 4.13, 18.094], [-0.924, 7.422, 18.098], [-1.692, 4.682, 18.05], [-6.33, 6.327, 18.132], [-2.834, 9.581, 18.066], [-3.62, 6.889, 18.052], [3.729, 5.777, 18.05], [-5.513, 9.094, 18.123], [0.234, 8.557, 20.42], [-0.497, 5.801, 20.372], [-1.314, 3.11, 20.411], [-5.915, 4.71, 20.392], [-2.455, 8.017, 20.398], [-3.215, 5.278, 20.377], [-7.816, 6.874, 20.401], [-4.37, 10.211, 20.419], [-5.135, 7.484, 20.394], [2.214, 6.374, 20.386], [1.428, 3.667, 20.398]]}, "structure_relaxed_in_r2scan": {"lattice_angstrom": [[4.248, 6.001, 0.0], [-8.496, 6.001, 0.0], [-3.135, 2.532, 38.489]], "species": ["Al", "Al", "Al", "Al", "Al", "Al", "Al", "Al", "Al", "Al", "Al", "Al", "Al", "Al", "Al", "Al", "Al", "Al", "Al", "Al", "Al", "P", "Al", "P", "P", "Al", "As", "As", "As", "In", "In", "In", "P", "In", "In", "In", "P", "P", "As", "As", "As", "In", "In", "In", "In", "P", "In", "P", "In", "P", "As", "As", "As", "In", "In", "In", "In", "P", "In", "P", "In", "P", "As", "As", "As", "In", "In", "In", "In", "P", "In", "P", "In", "P", "In", "In", "As", "In", "As", "As", "In", "P", "In", "P", "P", "In", "Al", "Al", "As", "As", "Al", "As", "Al", "Al", "Al", "Al", "Al", "Al", "Al", "Al", "Al", "Al", "Al", "Al", "Al", "Al", "Al", "Al", "Al", "Al", "Al", "Al", "Al", "Al", "Al", "Al", "Al", "Al", "Al", "Al", "Al", "Al", "Al", "Al", "Al", "Al", "Al", "Al", "Al", "Al", "Al"], "cartesian_positions_angstrom": [[-1.59, 3.392, -15.894], [-4.631, 10.439, -15.87], [-6.138, 4.987, -15.875], [1.14, 3.961, -15.872], [-3.509, 5.578, -15.888], [-5.437, 7.682, -15.798], [0.378, 1.158, -15.772], [-0.81, 6.14, -15.756], [-2.686, 8.258, -15.746], [-0.018, 8.81, -15.714], [1.876, 6.678, -15.752], [-7.549, 5.422, -13.665], [-4.353, 8.91, -13.617], [-0.32, 4.487, -13.602], [-3.104, 4.115, -13.629], [-1.266, 1.913, -13.583], [2.415, 5.03, -13.565], [1.479, 2.383, -13.54], [-1.452, 9.376, -13.39], [-2.798, 6.729, -13.382], [-4.847, 5.627, -11.983], [-1.448, 7.659, -11.697], [0.327, 6.09, -11.606], [-6.602, 7.202, -11.49], [2.296, 7.375, -11.373], [4.122, 5.921, -11.316], [-4.262, 4.665, -9.72], [0.076, 4.606, -9.635], [-4.23, 10.343, -9.51], [-2.0, 8.927, -9.514], [-2.114, 3.141, -9.524], [-6.415, 8.884, -9.511], [-2.104, 1.567, -7.453], [-4.252, 6.051, -7.466], [4.22, 6.024, -7.447], [0.053, 6.06, -7.436], [-2.098, 7.477, -7.409], [-6.399, 7.466, -7.389], [-4.248, 4.501, -5.309], [-4.248, 10.502, -5.309], [0.0, 4.501, -5.309], [-2.124, 8.954, -5.309], [-6.372, 8.954, -5.309], [-2.124, 2.953, -5.309], [-4.248, 6.048, -3.186], [-2.124, 7.501, -3.186], [0.0, 0.047, -3.186], [-6.372, 7.501, -3.186], [0.0, 6.048, -3.186], [-2.124, 1.5, -3.186], [-4.248, 4.501, -1.062], [-4.248, 10.502, -1.062], [0.0, 4.501, -1.062], [-2.124, 8.954, -1.062], [-6.372, 8.954, -1.062], [-2.124, 2.953, -1.062], [-4.248, 6.048, 1.062], [-2.124, 7.501, 1.062], [0.0, 0.047, 1.062], [-6.372, 7.501, 1.062], [0.0, 6.048, 1.062], [-2.124, 1.5, 1.062], [-4.248, 4.501, 3.186], [-4.248, 10.502, 3.186], [0.0, 4.501, 3.186], [-2.124, 8.954, 3.186], [-6.372, 8.954, 3.186], [-2.124, 2.953, 3.186], [-4.248, 6.048, 5.309], [-2.124, 7.501, 5.309], [0.0, 0.047, 5.309], [-6.372, 7.501, 5.309], [0.0, 6.048, 5.309], [-2.124, 1.5, 5.309], [-2.106, 8.961, 7.424], [-2.136, 2.953, 7.428], [-4.25, 10.49, 7.426], [-6.388, 8.947, 7.448], [-4.243, 4.534, 7.444], [-0.012, 4.509, 7.452], [-4.24, 6.113, 9.568], [2.109, 7.477, 9.538], [4.227, 6.012, 9.575], [-2.094, 7.547, 9.579], [-6.406, 7.519, 9.603], [-0.005, 5.988, 9.645], [-2.122, 9.015, 11.452], [-2.149, 2.847, 11.463], [-4.192, 4.289, 11.483], [-4.317, 10.257, 11.566], [-6.366, 8.752, 11.652], [-0.021, 4.186, 11.654], [-3.723, 5.478, 13.572], [4.069, 5.75, 13.526], [1.876, 7.37, 13.618], [-0.331, 5.674, 13.614], [-6.088, 6.921, 13.669], [-2.222, 7.717, 13.645], [-2.851, 3.503, 15.587], [-4.017, 8.44, 15.693], [2.577, 4.694, 15.702], [-2.096, 6.188, 15.796], [-3.214, 11.216, 15.789], [-0.137, 4.101, 15.83], [-1.292, 9.018, 15.809], [-0.893, 1.418, 15.844], [-4.863, 5.747, 15.886], [0.595, 6.853, 15.874], [-6.731, 8.05, 15.938], [-2.453, 1.993, 18.086], [1.037, 5.254, 18.075], [0.241, 2.54, 18.174], [-4.366, 4.128, 18.082], [-0.929, 7.426, 18.122], [-1.687, 4.688, 18.062], [-6.336, 6.346, 18.135], [-2.843, 9.583, 18.04], [-3.629, 6.908, 18.077], [3.74, 5.771, 18.061], [-5.507, 9.11, 18.081], [0.254, 8.598, 20.398], [-0.488, 5.812, 20.357], [-1.292, 3.135, 20.398], [-5.894, 4.74, 20.381], [-2.452, 8.049, 20.385], [-3.208, 5.318, 20.34], [-7.807, 6.898, 20.394], [-4.362, 10.223, 20.406], [-5.124, 7.504, 20.361], [2.218, 6.404, 20.34], [1.433, 3.694, 20.371]]}}, {"contact_face": "(110)", "contact_strains_percent": [6.4, 6.3], "area_angstrom2": 51.0, "formula": "Al38As12In22P16", "electron_barrier_eV": 0.03, "hole_barrier_eV": 0.72, "interface_energy_J_per_m2": null, "k_mesh": [4, 4, 1], "largest_force_eV_per_angstrom": 0.083, "relaxation_settled": true, "thickest_mixed_layer_angstrom": 1.7, "contact_atoms": 38, "contact_atoms_over_3.6_angstrom_from_the_semiconductors": 24, "structure_from_the_learned_potential": {"lattice_angstrom": [[4.248, 6.001, 0.0], [-4.248, 6.001, 0.0], [1.777, 1.545, 39.902]], "species": ["Al", "Al", "Al", "Al", "Al", "Al", "Al", "Al", "Al", "P", "Al", "P", "P", "Al", "As", "In", "In", "As", "In", "P", "In", "P", "As", "As", "In", "In", "In", "P", "In", "P", "As", "As", "In", "In", "In", "P", "In", "P", "As", "As", "In", "In", "In", "P", "In", "P", "As", "In", "In", "As", "In", "P", "P", "In", "As", "In", "In", "As", "Al", "P", "P", "Al", "P", "Al", "Al", "Al", "Al", "Al", "Al", "Al", "Al", "Al", "Al", "Al", "Al", "Al", "Al", "Al", "Al", "Al", "Al", "Al", "Al", "Al", "Al", "Al", "Al", "Al"], "cartesian_positions_angstrom": [[2.277, 6.936, -15.709], [-1.995, 4.054, -15.523], [-1.684, 6.955, -15.448], [2.486, 4.166, -15.375], [-3.996, 6.105, -14.419], [0.4, 8.183, -14.178], [0.13, 4.851, -14.066], [-1.099, 2.334, -13.572], [1.608, 2.485, -13.427], [-0.511, 10.174, -13.176], [0.002, 6.062, -11.739], [2.166, 7.353, -11.569], [-2.214, 7.192, -11.475], [4.153, 5.897, -11.446], [0.037, 4.583, -9.712], [-2.066, 2.985, -9.553], [-2.163, 8.913, -9.525], [-0.015, 10.444, -9.505], [0.014, 6.038, -7.464], [2.137, 7.514, -7.445], [-0.006, 0.048, -7.407], [-2.128, 7.479, -7.41], [0.0, 10.502, -5.309], [0.0, 4.501, -5.309], [-2.124, 8.954, -5.309], [2.124, 8.954, -5.309], [0.0, 0.047, -3.186], [-2.124, 7.501, -3.186], [0.0, 6.048, -3.186], [2.124, 7.501, -3.186], [0.0, 10.502, -1.062], [0.0, 4.501, -1.062], [-2.124, 8.954, -1.062], [2.124, 8.954, -1.062], [0.0, 0.047, 1.062], [-2.124, 7.501, 1.062], [0.0, 6.048, 1.062], [2.124, 7.501, 1.062], [0.0, 10.502, 3.186], [0.0, 4.501, 3.186], [-2.124, 8.954, 3.186], [2.124, 8.954, 3.186], [0.0, 0.047, 5.309], [-2.124, 7.501, 5.309], [0.0, 6.048, 5.309], [2.124, 7.501, 5.309], [0.0, 10.483, 7.414], [2.132, 8.956, 7.414], [-2.139, 8.96, 7.419], [-0.006, 4.522, 7.477], [0.001, 0.037, 9.513], [2.134, 7.487, 9.526], [-2.15, 7.521, 9.557], [-0.02, 6.068, 9.618], [0.017, 10.439, 11.615], [2.171, 8.918, 11.644], [2.057, 2.995, 11.658], [-0.037, 4.597, 11.85], [-4.162, 5.899, 13.548], [2.209, 7.192, 13.594], [-2.18, 7.356, 13.668], [-0.017, 6.082, 13.871], [0.539, 10.214, 15.294], [-1.578, 2.461, 15.554], [1.129, 2.346, 15.678], [-0.11, 4.847, 16.182], [-0.332, 8.228, 16.311], [4.028, 6.113, 16.573], [-2.45, 4.152, 17.512], [1.732, 6.983, 17.612], [2.031, 4.062, 17.649], [-2.18, 6.907, 17.737], [-0.155, 5.4, 18.925], [-0.152, 8.617, 19.023], [-0.147, 11.548, 19.141], [-0.188, 2.512, 18.795], [-2.24, 7.09, 20.339], [1.978, 4.046, 20.387], [1.942, 7.082, 20.325], [-2.243, 4.047, 20.294], [-0.144, 2.565, 21.546], [-0.104, 5.56, 21.66], [-0.102, 8.574, 21.748], [-0.175, 11.546, 21.79], [-2.268, 4.118, 23.006], [-2.244, 7.055, 22.939], [2.011, 4.044, 23.17], [2.0, 6.948, 23.097]]}, "structure_relaxed_in_r2scan": {"lattice_angstrom": [[4.248, 6.001, 0.0], [-4.248, 6.001, 0.0], [1.826, 1.579, 39.778]], "species": ["Al", "Al", "Al", "Al", "Al", "Al", "Al", "Al", "Al", "P", "Al", "P", "P", "Al", "As", "In", "In", "As", "In", "P", "In", "P", "As", "As", "In", "In", "In", "P", "In", "P", "As", "As", "In", "In", "In", "P", "In", "P", "As", "As", "In", "In", "In", "P", "In", "P", "As", "In", "In", "As", "In", "P", "P", "In", "As", "In", "In", "As", "Al", "P", "P", "Al", "P", "Al", "Al", "Al", "Al", "Al", "Al", "Al", "Al", "Al", "Al", "Al", "Al", "Al", "Al", "Al", "Al", "Al", "Al", "Al", "Al", "Al", "Al", "Al", "Al", "Al"], "cartesian_positions_angstrom": [[2.266, 6.939, -15.671], [-2.013, 4.058, -15.528], [-1.71, 6.947, -15.485], [2.475, 4.142, -15.335], [-4.013, 6.124, -14.399], [0.341, 8.245, -14.253], [0.109, 4.772, -14.016], [-1.159, 2.349, -13.557], [1.556, 2.386, -13.463], [-0.529, 10.212, -13.171], [0.029, 6.061, -11.727], [2.183, 7.335, -11.543], [-2.175, 7.2, -11.475], [4.181, 5.929, -11.446], [0.05, 4.583, -9.703], [-2.052, 2.983, -9.551], [-2.143, 8.915, -9.541], [0.005, 10.453, -9.516], [0.019, 6.03, -7.48], [2.142, 7.515, -7.433], [0.006, 0.043, -7.423], [-2.118, 7.491, -7.407], [0.0, 10.502, -5.309], [0.0, 4.501, -5.309], [-2.124, 8.954, -5.309], [2.124, 8.954, -5.309], [0.0, 0.047, -3.186], [-2.124, 7.501, -3.186], [0.0, 6.048, -3.186], [2.124, 7.501, -3.186], [0.0, 10.502, -1.062], [0.0, 4.501, -1.062], [-2.124, 8.954, -1.062], [2.124, 8.954, -1.062], [0.0, 0.047, 1.062], [-2.124, 7.501, 1.062], [0.0, 6.048, 1.062], [2.124, 7.501, 1.062], [0.0, 10.502, 3.186], [0.0, 4.501, 3.186], [-2.124, 8.954, 3.186], [2.124, 8.954, 3.186], [0.0, 0.047, 5.309], [-2.124, 7.501, 5.309], [0.0, 6.048, 5.309], [2.124, 7.501, 5.309], [-0.004, 10.491, 7.415], [2.13, 8.953, 7.429], [-2.143, 8.957, 7.432], [-0.01, 4.531, 7.476], [-0.006, 0.028, 9.535], [2.126, 7.494, 9.54], [-2.155, 7.521, 9.56], [-0.022, 6.055, 9.648], [-0.005, 10.442, 11.634], [2.154, 8.915, 11.678], [2.041, 2.987, 11.678], [-0.051, 4.597, 11.87], [-4.183, 5.919, 13.562], [2.188, 7.201, 13.625], [-2.194, 7.336, 13.663], [-0.031, 6.082, 13.905], [0.556, 10.245, 15.292], [-1.536, 2.382, 15.614], [1.158, 2.322, 15.686], [-0.112, 4.772, 16.216], [-0.334, 8.311, 16.348], [4.028, 6.091, 16.609], [-2.468, 4.112, 17.514], [1.732, 7.015, 17.664], [2.045, 4.064, 17.695], [-2.155, 6.892, 17.713], [-0.151, 5.41, 18.889], [-0.198, 8.575, 19.0], [-0.156, 11.543, 19.144], [-0.197, 2.508, 18.769], [-2.264, 7.027, 20.291], [1.981, 4.066, 20.398], [1.944, 7.054, 20.315], [-2.268, 4.057, 20.252], [-0.117, 2.522, 21.504], [-0.107, 5.603, 21.583], [-0.111, 8.557, 21.654], [-0.132, 11.59, 21.758], [-2.248, 4.155, 22.902], [-2.229, 7.11, 22.869], [2.08, 4.093, 23.169], [2.025, 6.96, 23.071]]}}, {"contact_face": "(111)", "contact_strains_percent": [3.7, -2.9], "area_angstrom2": 76.5, "formula": "Al64As19In30P19", "electron_barrier_eV": -0.28, "hole_barrier_eV": 1.03, "interface_energy_J_per_m2": null, "k_mesh": [4, 4, 1], "largest_force_eV_per_angstrom": 0.055, "relaxation_settled": true, "thickest_mixed_layer_angstrom": 1.8, "contact_atoms": 64, "contact_atoms_over_3.6_angstrom_from_the_semiconductors": 44, "structure_from_the_learned_potential": {"lattice_angstrom": [[4.248, 6.001, 0.0], [-8.496, 6.001, 0.0], [-1.913, 5.582, 38.565]], "species": ["Al", "Al", "Al", "Al", "Al", "Al", "Al", "Al", "Al", "Al", "Al", "Al", "Al", "Al", "Al", "Al", "Al", "Al", "As", "Al", "P", "Al", "P", "Al", "P", "As", "As", "In", "In", "As", "In", "In", "P", "In", "P", "P", "In", "As", "As", "As", "In", "In", "In", "In", "P", "In", "P", "In", "P", "As", "As", "As", "In", "In", "In", "In", "P", "In", "P", "In", "P", "As", "As", "As", "In", "In", "In", "In", "P", "In", "P", "In", "P", "In", "In", "In", "As", "As", "As", "P", "In", "In", "P", "In", "P", "Al", "Al", "Al", "P", "As", "As", "As", "Al", "Al", "Al", "Al", "Al", "Al", "Al", "Al", "Al", "Al", "Al", "Al", "Al", "Al", "Al", "Al", "Al", "Al", "Al", "Al", "Al", "Al", "Al", "Al", "Al", "Al", "Al", "Al", "Al", "Al", "Al", "Al", "Al", "Al", "Al", "Al", "Al", "Al", "Al", "Al"], "cartesian_positions_angstrom": [[0.195, 3.069, -15.846], [2.041, 7.438, -15.702], [-2.548, 4.135, -15.645], [-2.975, 6.87, -15.61], [-5.28, 5.255, -15.548], [-7.966, 6.316, -15.596], [-5.606, 7.951, -15.553], [-0.262, 5.809, -15.566], [-3.378, 9.594, -15.499], [2.454, 4.727, -15.509], [-0.652, 8.535, -15.422], [-0.678, 3.822, -13.5], [1.155, 1.914, -13.452], [-2.06, 5.992, -13.305], [2.968, 6.923, -13.298], [-2.03, 9.672, -13.171], [-3.618, 3.639, -13.204], [-4.597, 8.453, -13.043], [2.31, 4.46, -12.958], [-3.647, 11.417, -11.98], [1.365, 7.821, -11.774], [0.336, 5.665, -11.767], [-2.637, 7.68, -11.726], [-4.323, 5.725, -11.597], [-6.203, 7.18, -11.469], [-4.252, 10.602, -9.666], [0.004, 4.459, -9.642], [-2.163, 2.93, -9.543], [-6.312, 8.948, -9.529], [-4.257, 4.512, -9.486], [-2.182, 8.997, -9.452], [0.012, 6.009, -7.459], [2.128, 7.477, -7.449], [0.016, 0.047, -7.44], [-2.108, 7.468, -7.422], [-6.37, 7.514, -7.416], [-4.26, 6.082, -7.379], [-4.248, 4.501, -5.309], [-4.248, 10.502, -5.309], [0.0, 4.501, -5.309], [-2.124, 8.954, -5.309], [-6.372, 8.954, -5.309], [-2.124, 2.953, -5.309], [-4.248, 6.048, -3.186], [-2.124, 7.501, -3.186], [0.0, 0.047, -3.186], [-6.372, 7.501, -3.186], [0.0, 6.048, -3.186], [-2.124, 1.5, -3.186], [-4.248, 4.501, -1.062], [-4.248, 10.502, -1.062], [0.0, 4.501, -1.062], [-2.124, 8.954, -1.062], [-6.372, 8.954, -1.062], [-2.124, 2.953, -1.062], [-4.248, 6.048, 1.062], [-2.124, 7.501, 1.062], [0.0, 0.047, 1.062], [-6.372, 7.501, 1.062], [0.0, 6.048, 1.062], [-2.124, 1.5, 1.062], [-4.248, 4.501, 3.186], [-4.248, 10.502, 3.186], [0.0, 4.501, 3.186], [-2.124, 8.954, 3.186], [-6.372, 8.954, 3.186], [-2.124, 2.953, 3.186], [-4.248, 6.048, 5.309], [-2.124, 7.501, 5.309], [0.0, 0.047, 5.309], [-6.372, 7.501, 5.309], [0.0, 6.048, 5.309], [-2.124, 1.5, 5.309], [-2.14, 8.959, 7.393], [-2.123, 2.956, 7.412], [-6.366, 8.952, 7.411], [0.01, 4.501, 7.456], [-4.254, 10.517, 7.459], [-4.258, 4.496, 7.462], [-2.14, 7.478, 9.514], [-0.004, 6.058, 9.575], [-0.007, 0.049, 9.599], [-2.125, 1.533, 9.594], [-4.268, 6.021, 9.606], [-6.389, 7.525, 9.595], [-2.16, 8.846, 11.422], [-1.983, 2.942, 11.498], [2.086, 2.952, 11.49], [0.002, 4.358, 11.514], [-4.219, 10.224, 11.538], [-4.344, 4.247, 11.685], [-2.481, 7.254, 13.26], [-4.73, 6.153, 13.433], [-1.625, 1.186, 13.527], [-1.112, 5.242, 13.573], [1.551, 4.662, 13.742], [-6.948, 7.738, 13.751], [-4.031, 11.251, 13.794], [-3.127, 3.426, 13.93], [-2.488, 7.204, 15.79], [0.304, 6.037, 15.822], [-2.882, 9.898, 15.941], [-5.174, 8.201, 15.943], [0.658, 3.299, 15.943], [-4.764, 5.438, 15.988], [-0.219, 8.721, 16.046], [2.939, 4.976, 16.094], [-1.685, 1.756, 16.098], [-1.974, 4.496, 16.099], [-7.513, 6.6, 16.13], [-5.779, 6.771, 18.312], [2.277, 3.49, 18.324], [-0.362, 4.612, 18.339], [-3.116, 5.699, 18.304], [-3.876, 11.127, 18.369], [1.896, 6.238, 18.37], [-0.807, 7.305, 18.33], [-3.472, 8.409, 18.302], [-0.012, 1.88, 18.397], [-2.728, 2.966, 18.324], [-5.422, 4.037, 18.326], [-5.156, 8.27, 20.627], [2.953, 4.99, 20.663], [0.262, 6.077, 20.693], [-2.431, 7.149, 20.611], [-7.441, 6.632, 20.702], [-1.645, 1.728, 20.676], [-0.045, 8.807, 20.608], [-2.832, 9.915, 20.601], [0.669, 3.339, 20.765], [-2.039, 4.436, 20.629], [-4.736, 5.511, 20.629]]}, "structure_relaxed_in_r2scan": {"lattice_angstrom": [[4.248, 6.001, 0.0], [-8.496, 6.001, 0.0], [-1.933, 5.646, 38.508]], "species": ["Al", "Al", "Al", "Al", "Al", "Al", "Al", "Al", "Al", "Al", "Al", "Al", "Al", "Al", "Al", "Al", "Al", "Al", "As", "Al", "P", "Al", "P", "Al", "P", "As", "As", "In", "In", "As", "In", "In", "P", "In", "P", "P", "In", "As", "As", "As", "In", "In", "In", "In", "P", "In", "P", "In", "P", "As", "As", "As", "In", "In", "In", "In", "P", "In", "P", "In", "P", "As", "As", "As", "In", "In", "In", "In", "P", "In", "P", "In", "P", "In", "In", "In", "As", "As", "As", "P", "In", "In", "P", "In", "P", "Al", "Al", "Al", "P", "As", "As", "As", "Al", "Al", "Al", "Al", "Al", "Al", "Al", "Al", "Al", "Al", "Al", "Al", "Al", "Al", "Al", "Al", "Al", "Al", "Al", "Al", "Al", "Al", "Al", "Al", "Al", "Al", "Al", "Al", "Al", "Al", "Al", "Al", "Al", "Al", "Al", "Al", "Al", "Al", "Al", "Al"], "cartesian_positions_angstrom": [[0.201, 3.065, -15.798], [2.053, 7.435, -15.694], [-2.574, 4.134, -15.614], [-3.033, 6.852, -15.597], [-5.303, 5.233, -15.548], [-7.96, 6.322, -15.563], [-5.622, 7.924, -15.574], [-0.247, 5.785, -15.54], [-3.364, 9.58, -15.523], [2.451, 4.71, -15.47], [-0.678, 8.484, -15.396], [-0.809, 3.713, -13.449], [1.184, 1.97, -13.413], [-2.027, 5.99, -13.303], [3.012, 6.922, -13.294], [-2.048, 9.723, -13.197], [-3.661, 3.692, -13.159], [-4.556, 8.513, -13.114], [2.302, 4.488, -12.927], [-3.654, 11.437, -11.97], [1.361, 7.836, -11.811], [0.328, 5.647, -11.813], [-2.638, 7.681, -11.742], [-4.298, 5.771, -11.59], [-6.192, 7.186, -11.448], [-4.251, 10.611, -9.663], [0.015, 4.459, -9.658], [-2.162, 2.922, -9.567], [-6.306, 8.945, -9.532], [-4.259, 4.511, -9.496], [-2.183, 8.991, -9.477], [0.017, 5.999, -7.486], [2.128, 7.484, -7.435], [0.016, 0.048, -7.457], [-2.104, 7.472, -7.414], [-6.366, 7.514, -7.399], [-4.254, 6.071, -7.405], [-4.248, 4.501, -5.309], [-4.248, 10.502, -5.309], [0.0, 4.501, -5.309], [-2.124, 8.954, -5.309], [-6.372, 8.954, -5.309], [-2.124, 2.953, -5.309], [-4.248, 6.048, -3.186], [-2.124, 7.501, -3.186], [0.0, 0.047, -3.186], [-6.372, 7.501, -3.186], [0.0, 6.048, -3.186], [-2.124, 1.5, -3.186], [-4.248, 4.501, -1.062], [-4.248, 10.502, -1.062], [0.0, 4.501, -1.062], [-2.124, 8.954, -1.062], [-6.372, 8.954, -1.062], [-2.124, 2.953, -1.062], [-4.248, 6.048, 1.062], [-2.124, 7.501, 1.062], [0.0, 0.047, 1.062], [-6.372, 7.501, 1.062], [0.0, 6.048, 1.062], [-2.124, 1.5, 1.062], [-4.248, 4.501, 3.186], [-4.248, 10.502, 3.186], [0.0, 4.501, 3.186], [-2.124, 8.954, 3.186], [-6.372, 8.954, 3.186], [-2.124, 2.953, 3.186], [-4.248, 6.048, 5.309], [-2.124, 7.501, 5.309], [0.0, 0.047, 5.309], [-6.372, 7.501, 5.309], [0.0, 6.048, 5.309], [-2.124, 1.5, 5.309], [-2.146, 8.966, 7.41], [-2.126, 2.958, 7.438], [-6.371, 8.953, 7.436], [0.004, 4.51, 7.44], [-4.261, 10.531, 7.454], [-4.263, 4.508, 7.455], [-2.141, 7.481, 9.503], [-0.01, 6.051, 9.586], [-0.01, 0.039, 9.634], [-2.134, 1.528, 9.596], [-4.268, 6.02, 9.628], [-6.39, 7.52, 9.595], [-2.173, 8.848, 11.416], [-1.982, 2.908, 11.526], [2.056, 2.947, 11.495], [-0.014, 4.334, 11.484], [-4.239, 10.211, 11.552], [-4.356, 4.245, 11.693], [-2.459, 7.224, 13.206], [-4.705, 6.159, 13.424], [-1.617, 1.116, 13.596], [-1.09, 5.23, 13.558], [1.569, 4.629, 13.751], [-6.95, 7.723, 13.772], [-3.917, 11.219, 13.808], [-3.093, 3.435, 13.934], [-2.43, 7.207, 15.739], [0.342, 6.064, 15.824], [-2.849, 9.902, 15.938], [-5.161, 8.209, 15.935], [0.672, 3.318, 15.96], [-4.73, 5.474, 15.998], [-0.194, 8.758, 16.062], [2.989, 4.978, 16.056], [-1.66, 1.793, 16.098], [-1.945, 4.532, 16.095], [-7.519, 6.627, 16.148], [-5.802, 6.751, 18.316], [2.289, 3.484, 18.31], [-0.347, 4.586, 18.351], [-3.128, 5.698, 18.296], [-3.889, 11.121, 18.363], [1.902, 6.225, 18.359], [-0.81, 7.28, 18.304], [-3.496, 8.397, 18.29], [-0.037, 1.852, 18.41], [-2.732, 2.95, 18.316], [-5.444, 4.031, 18.318], [-5.174, 8.269, 20.584], [2.929, 4.998, 20.629], [0.242, 6.089, 20.637], [-2.444, 7.171, 20.582], [-7.464, 6.636, 20.694], [-1.682, 1.73, 20.652], [-0.075, 8.814, 20.583], [-2.857, 9.934, 20.586], [0.659, 3.366, 20.698], [-2.07, 4.457, 20.624], [-4.755, 5.515, 20.616]]}}, {"contact_face": "(100)", "contact_strains_percent": [0.9, -4.9], "area_angstrom2": 76.5, "formula": "Al70As19In32P19", "electron_barrier_eV": -0.12, "hole_barrier_eV": 0.87, "interface_energy_J_per_m2": null, "rough_electron_barriers_at_the_semiconductors_upper_and_lower_faces_from_the_field_in_its_middle_eV": [-0.05, -0.18], "k_mesh": [4, 2, 1], "largest_force_eV_per_angstrom": 0.09, "relaxation_settled": true, "thickest_mixed_layer_angstrom": 2.1, "contact_atoms": 70, "contact_atoms_over_3.6_angstrom_from_the_semiconductors": 49, "structure_from_the_learned_potential": {"lattice_angstrom": [[0.0, 6.001, 0.0], [-12.744, 0.0, 0.0], [-2.778, -2.408, 40.39]], "species": ["Al", "Al", "Al", "Al", "Al", "Al", "Al", "Al", "Al", "Al", "Al", "Al", "Al", "Al", "Al", "Al", "Al", "Al", "P", "P", "Al", "P", "Al", "As", "As", "As", "In", "In", "In", "In", "P", "P", "P", "In", "In", "As", "As", "As", "In", "In", "In", "In", "P", "In", "P", "In", "P", "As", "As", "As", "In", "In", "In", "In", "P", "In", "P", "In", "P", "As", "As", "As", "In", "In", "In", "In", "P", "In", "P", "In", "P", "In", "In", "As", "As", "In", "As", "P", "P", "In", "In", "P", "In", "Al", "In", "As", "As", "In", "As", "P", "As", "Al", "Al", "Al", "Al", "Al", "Al", "Al", "Al", "Al", "Al", "Al", "Al", "Al", "Al", "Al", "Al", "Al", "Al", "Al", "Al", "Al", "Al", "Al", "Al", "Al", "Al", "Al", "Al", "Al", "Al", "Al", "Al", "Al", "Al", "Al", "Al", "Al", "Al", "Al", "Al", "Al", "Al", "Al", "Al", "Al", "Al", "Al", "Al", "Al"], "cartesian_positions_angstrom": [[-0.954, 0.858, -15.493], [-2.249, 3.283, -15.5], [-11.161, 2.067, -15.473], [-5.969, 4.508, -15.435], [-8.639, 3.145, -15.439], [-3.508, 5.696, -15.401], [-9.893, 5.653, -15.405], [-4.742, 2.064, -15.417], [-7.306, 0.826, -15.393], [-12.454, 4.457, -15.34], [-7.967, 4.874, -13.604], [-6.506, 2.62, -13.468], [-0.79, 2.518, -13.373], [-10.47, 3.602, -13.3], [-11.552, 0.495, -13.304], [-3.819, 3.686, -13.28], [-1.877, 5.831, -13.198], [-12.687, 4.561, -12.001], [-2.743, 1.819, -11.915], [-10.169, 1.719, -11.745], [-4.349, 5.942, -11.691], [-6.313, 1.33, -11.481], [-8.393, 0.178, -11.452], [-0.001, 4.381, -9.575], [-4.206, 4.617, -9.602], [-8.498, 4.57, -9.583], [-2.186, 2.9, -9.571], [-6.324, 3.045, -9.527], [-10.578, 2.911, -9.492], [-0.006, 0.042, -7.452], [-2.135, 1.48, -7.445], [-6.366, 1.545, -7.435], [-10.6, 1.455, -7.41], [-8.456, 0.048, -7.411], [-4.271, 0.069, -7.406], [-8.496, 4.501, -5.309], [-4.248, 4.501, -5.309], [-12.744, 4.501, -5.309], [-10.62, 2.953, -5.309], [-6.372, 2.953, -5.309], [-2.124, 2.953, -5.309], [-8.496, 0.047, -3.186], [-10.62, 1.5, -3.186], [-4.248, 0.047, -3.186], [-6.372, 1.5, -3.186], [-12.744, 0.047, -3.186], [-2.124, 1.5, -3.186], [-8.496, 4.501, -1.062], [-4.248, 4.501, -1.062], [-12.744, 4.501, -1.062], [-10.62, 2.953, -1.062], [-6.372, 2.953, -1.062], [-2.124, 2.953, -1.062], [-8.496, 0.047, 1.062], [-10.62, 1.5, 1.062], [-4.248, 0.047, 1.062], [-6.372, 1.5, 1.062], [-12.744, 0.047, 1.062], [-2.124, 1.5, 1.062], [-8.496, 4.501, 3.186], [-4.248, 4.501, 3.186], [-12.744, 4.501, 3.186], [-10.62, 2.953, 3.186], [-6.372, 2.953, 3.186], [-2.124, 2.953, 3.186], [-8.496, 0.047, 5.309], [-10.62, 1.5, 5.309], [-4.248, 0.047, 5.309], [-6.372, 1.5, 5.309], [-12.744, 0.047, 5.309], [-2.124, 1.5, 5.309], [-2.13, 3.005, 7.361], [-10.6, 2.959, 7.396], [-4.28, 4.506, 7.439], [-12.727, 4.503, 7.439], [-6.396, 2.927, 7.462], [-8.488, 4.519, 7.499], [-2.117, 1.532, 9.454], [-10.609, 1.474, 9.489], [-4.264, 0.101, 9.534], [-0.009, 0.053, 9.567], [-6.4, 1.521, 9.662], [-8.488, 6.008, 9.692], [-2.152, 2.97, 11.298], [-10.702, 3.007, 11.518], [-4.128, 4.398, 11.55], [-0.194, 4.45, 11.687], [-6.335, 2.876, 11.91], [-8.535, 4.53, 12.004], [-11.026, 1.124, 13.317], [-2.211, 1.577, 13.357], [-3.418, 5.344, 13.73], [-0.317, 5.895, 13.795], [-8.978, 0.172, 14.082], [-6.674, 1.497, 14.411], [-8.267, 3.676, 14.701], [-4.221, 2.548, 14.749], [-5.771, 4.939, 14.79], [-1.608, 3.674, 14.821], [-10.829, 2.673, 15.032], [-1.124, 5.717, 16.643], [-3.668, 4.494, 16.627], [-7.572, 5.651, 16.667], [-10.073, 4.545, 16.705], [-5.01, 0.815, 16.702], [-8.832, 1.979, 16.769], [-6.308, 3.184, 16.745], [-12.674, 3.236, 16.83], [-11.376, 0.821, 16.866], [-2.497, 2.022, 16.848], [-4.366, 2.669, 18.785], [-3.104, 0.221, 18.806], [-1.827, 3.864, 18.817], [-6.911, 1.428, 18.79], [-5.659, 5.037, 18.783], [-10.711, 2.674, 18.835], [-9.468, 0.233, 18.854], [-8.194, 3.849, 18.748], [-0.542, 1.443, 18.837], [-12.045, 5.029, 18.818], [-5.007, 0.848, 20.834], [-3.737, 4.45, 20.867], [-2.465, 2.046, 20.856], [-7.548, 5.645, 20.853], [-6.287, 3.245, 20.831], [-11.378, 0.843, 20.885], [-10.097, 4.449, 20.886], [-8.827, 2.05, 20.866], [-1.18, 5.647, 20.881], [-12.66, 3.244, 20.873], [-5.627, 5.05, 22.908], [-4.402, 2.636, 22.901], [-3.065, 0.278, 22.908], [-8.186, 3.871, 22.906], [-6.923, 1.447, 22.885], [-12.022, 5.009, 22.94], [-10.727, 2.631, 22.925], [-9.458, 0.257, 22.953], [-1.85, 3.827, 22.91], [-0.526, 1.468, 22.934]]}, "structure_relaxed_in_r2scan": {"lattice_angstrom": [[0.0, 6.001, 0.0], [-12.744, 0.0, 0.0], [-2.763, -2.421, 40.445]], "species": ["Al", "Al", "Al", "Al", "Al", "Al", "Al", "Al", "Al", "Al", "Al", "Al", "Al", "Al", "Al", "Al", "Al", "Al", "P", "P", "Al", "P", "Al", "As", "As", "As", "In", "In", "In", "In", "P", "P", "P", "In", "In", "As", "As", "As", "In", "In", "In", "In", "P", "In", "P", "In", "P", "As", "As", "As", "In", "In", "In", "In", "P", "In", "P", "In", "P", "As", "As", "As", "In", "In", "In", "In", "P", "In", "P", "In", "P", "In", "In", "As", "As", "In", "As", "P", "P", "In", "In", "P", "In", "Al", "In", "As", "As", "In", "As", "P", "As", "Al", "Al", "Al", "Al", "Al", "Al", "Al", "Al", "Al", "Al", "Al", "Al", "Al", "Al", "Al", "Al", "Al", "Al", "Al", "Al", "Al", "Al", "Al", "Al", "Al", "Al", "Al", "Al", "Al", "Al", "Al", "Al", "Al", "Al", "Al", "Al", "Al", "Al", "Al", "Al", "Al", "Al", "Al", "Al", "Al", "Al", "Al", "Al", "Al"], "cartesian_positions_angstrom": [[-0.948, 0.877, -15.518], [-2.254, 3.269, -15.502], [-11.169, 2.072, -15.479], [-5.95, 4.522, -15.382], [-8.641, 3.147, -15.422], [-3.494, 5.699, -15.406], [-9.888, 5.665, -15.38], [-4.757, 2.048, -15.416], [-7.307, 0.821, -15.366], [-12.453, 4.467, -15.376], [-7.967, 4.878, -13.601], [-6.53, 2.598, -13.467], [-0.781, 2.55, -13.371], [-10.5, 3.571, -13.303], [-11.591, 0.515, -13.304], [-3.839, 3.694, -13.284], [-1.793, 5.842, -13.207], [-12.643, 4.556, -11.975], [-2.749, 1.822, -11.934], [-10.183, 1.7, -11.738], [-4.347, 5.937, -11.714], [-6.311, 1.327, -11.473], [-8.381, 0.182, -11.449], [-0.013, 4.374, -9.564], [-4.21, 4.62, -9.609], [-8.508, 4.563, -9.588], [-2.201, 2.888, -9.585], [-6.325, 3.044, -9.538], [-10.587, 2.892, -9.497], [-0.008, 0.038, -7.465], [-2.138, 1.482, -7.438], [-6.369, 1.547, -7.43], [-10.602, 1.451, -7.397], [-8.455, 0.041, -7.43], [-4.273, 0.063, -7.422], [-8.496, 4.501, -5.309], [-4.248, 4.501, -5.309], [-12.744, 4.501, -5.309], [-10.62, 2.953, -5.309], [-6.372, 2.953, -5.309], [-2.124, 2.953, -5.309], [-8.496, 0.047, -3.186], [-10.62, 1.5, -3.186], [-4.248, 0.047, -3.186], [-6.372, 1.5, -3.186], [-12.744, 0.047, -3.186], [-2.124, 1.5, -3.186], [-8.496, 4.501, -1.062], [-4.248, 4.501, -1.062], [-12.744, 4.501, -1.062], [-10.62, 2.953, -1.062], [-6.372, 2.953, -1.062], [-2.124, 2.953, -1.062], [-8.496, 0.047, 1.062], [-10.62, 1.5, 1.062], [-4.248, 0.047, 1.062], [-6.372, 1.5, 1.062], [-12.744, 0.047, 1.062], [-2.124, 1.5, 1.062], [-8.496, 4.501, 3.186], [-4.248, 4.501, 3.186], [-12.744, 4.501, 3.186], [-10.62, 2.953, 3.186], [-6.372, 2.953, 3.186], [-2.124, 2.953, 3.186], [-8.496, 0.047, 5.309], [-10.62, 1.5, 5.309], [-4.248, 0.047, 5.309], [-6.372, 1.5, 5.309], [-12.744, 0.047, 5.309], [-2.124, 1.5, 5.309], [-2.134, 3.006, 7.377], [-10.604, 2.976, 7.393], [-4.278, 4.524, 7.445], [-12.736, 4.514, 7.43], [-6.388, 2.937, 7.471], [-8.485, 4.526, 7.474], [-2.116, 1.536, 9.464], [-10.613, 1.481, 9.46], [-4.264, 0.105, 9.565], [-0.005, 0.057, 9.57], [-6.392, 1.544, 9.662], [-8.479, 6.033, 9.659], [-2.155, 2.975, 11.316], [-10.695, 2.994, 11.505], [-4.129, 4.419, 11.584], [-0.179, 4.445, 11.669], [-6.35, 2.883, 11.941], [-8.547, 4.547, 11.895], [-11.0, 1.11, 13.325], [-2.162, 1.575, 13.378], [-3.411, 5.375, 13.778], [-0.3, 5.872, 13.781], [-8.915, 0.126, 13.952], [-6.691, 1.503, 14.438], [-8.262, 3.656, 14.754], [-4.228, 2.547, 14.731], [-5.792, 4.92, 14.757], [-1.609, 3.671, 14.826], [-10.811, 2.67, 15.022], [-1.132, 5.7, 16.646], [-3.668, 4.503, 16.604], [-7.589, 5.658, 16.608], [-10.124, 4.518, 16.752], [-5.022, 0.809, 16.685], [-8.872, 1.947, 16.78], [-6.303, 3.191, 16.749], [-12.658, 3.218, 16.812], [-11.421, 0.801, 16.83], [-2.506, 2.026, 16.855], [-4.374, 2.665, 18.784], [-3.124, 0.218, 18.803], [-1.836, 3.87, 18.802], [-6.923, 1.416, 18.774], [-5.662, 5.034, 18.759], [-10.726, 2.666, 18.85], [-9.499, 0.231, 18.863], [-8.198, 3.85, 18.738], [-0.552, 1.435, 18.832], [-12.041, 5.033, 18.822], [-4.995, 0.832, 20.851], [-3.739, 4.43, 20.873], [-2.452, 2.045, 20.863], [-7.543, 5.625, 20.863], [-6.285, 3.23, 20.835], [-11.366, 0.822, 20.911], [-10.099, 4.434, 20.928], [-8.818, 2.05, 20.894], [-1.174, 5.642, 20.905], [-12.655, 3.226, 20.893], [-5.634, 5.035, 22.934], [-4.398, 2.615, 22.936], [-3.061, 0.281, 22.956], [-8.206, 3.855, 22.97], [-6.918, 1.464, 22.952], [-12.021, 5.002, 22.977], [-10.719, 2.634, 22.991], [-9.464, 0.259, 23.015], [-1.83, 3.834, 22.938], [-0.533, 1.46, 22.97]]}}], "notes_on_the_results": {"why_null": "Values of interface_energy_J_per_m2 and interface_energy_with_no_reservoir_J_per_m2 that aren't known to be sound are left out.", "notes": ["in cells 1, 2, 3 and 4 the two interfaces together are rich in the semiconductor's anions, as the search could choose among a face's endings and add atoms; a real contact with fewer to draw on could have another barrier", "at electron barriers under 0.10 eV the Fermi level is inside r²SCAN's own conduction band, whose electrons may hold the barrier up", "in 3 of its 4 cells the two crystals have mixed, so the interface isn't abrupt: the barrier there is that of the mixed layer found, and not of the contact's own crystal and face, and the interface energy includes the heat of that reaction, as far as this thin cell and short search let it go", "the search could add or remove atoms at the chemical potentials given, as if from a reservoir"]}, "run_times": ["structure search with the learned potential PET-MAD, 8 runs (87 to 188 atoms): 395 to 1,173 s each on 16 vCPUs (AMD EPYC, Intel Xeon).", "r²SCAN relaxation in our DFT code, 4 runs (88 to 140 atoms): 44 to 139 s each on 16 vCPUs (AMD EPYC).", "r²SCAN single point in our DFT code (131 atoms): 605 s on 16 vCPUs (Intel Xeon).", "r²SCAN single point in our DFT code, 3 runs (88 to 140 atoms): 63 to 135 s each on 16 vCPUs (AMD EPYC)."]}